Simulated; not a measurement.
{"series": "A metal's adatom takes a ligand from the terrace and desorbs (the metal and its face: Ru on Ru(10-10); the element that it takes: Cl; the atoms of that element that it already has: 3; its other ligands, which are O atoms: 0)", "what_changes": "the atoms of that element on the cell's terrace", "about": "These values are gathered from the members' own records, and the series may have further members that aren't given here. A pair of members is compared in the methods that have both. The methods disagree on it if two put it in opposite orders, each by more than any stated margin, and it's otherwise too close to tell if one is within that margin. Signs are counted likewise. A percentage is null where the mean size is within the margin. Agreement between methods doesn't show that they're right.", "quantities": [{"quantity": "the barrier to the ligand's uptake, from the lowest earlier minimum, in eV", "methods_and_checks": [{"for": ["1", "4"], "about": "Plane-wave PAW DFT on slabs in the DFT code, with no zero-point terms. A learned potential proposed the structures, r²SCAN+rVV10 converged them, and any other method is a single point on those. This sort of step hasn't been checked against measurements. In a related check of 14 measured bonds of H, O, Cl and I atoms to metals, r²SCAN+rVV10 overbound by a mean 12% (28% in the four with a halogen), where RPBE erred by 5%. The methods' agreement is therefore also counted without them. Each member's path starts from just one arrangement. So a difference of several tenths of an eV, or as much as a barrier itself, may only reflect the side from which the ligand comes, or a missed path."}, {"for": ["6"], "about": "Plane-wave PAW DFT on slabs in the DFT code, with no zero-point terms. A learned potential proposed the structures, r²SCAN+rVV10 converged them, and any other method is a single point on those. This sort of step hasn't been checked against measurements. In a related check of 14 measured bonds of H, O, Cl and I atoms to metals, r²SCAN+rVV10 overbound by a mean 12% (28% in the four with a halogen), where RPBE erred by 5%. RPBE has no dispersion term, so can put a state that dispersion binds, as it does a large adsorbed molecule, far too high. The methods' agreement is therefore also counted without it. Each member's path starts from just one arrangement. So a difference of several tenths of an eV, or as much as a barrier itself, may only reflect the side from which the ligand comes, or a missed path."}], "members": [{"member": "1", "note": "Its own record lists a doubt.", "r²SCAN+rVV10": 0.54, "rev-vdW-DF2": 0.61, "RPBE": 0.54}, {"member": "4", "note": "Another ligand's bond also changes on the way, so the path isn't that of this uptake alone."}, {"member": "6", "note": "Its own record lists a doubt.", "r²SCAN+rVV10": 0.51, "rev-vdW-DF2": 0.49, "RPBE": 0.48}], "agreement": {"margin": 0.03, "rev-vdW-DF2 against r²SCAN+rVV10": {"on_each_member's_sign": {"agree": 2, "disagree": 0}, "on_each_pair's_order": {"agree": 0, "disagree": 0, "too_close_to_tell": 1}, "mean_difference": 0.025, "mean_absolute_difference_as_percent_of_the_mean_size": 8.6, "mean_absolute_difference_in_changes_between_members_as_percent_of_their_mean_size": 300.0}, "RPBE against r²SCAN+rVV10": {"on_each_member's_sign": {"agree": 2, "disagree": 0}, "on_each_pair's_order": {"agree": 0, "disagree": 0, "too_close_to_tell": 1}, "mean_difference": -0.015, "mean_absolute_difference_as_percent_of_the_mean_size": 2.9, "mean_absolute_difference_in_changes_between_members_as_percent_of_their_mean_size": 100.0}}}, {"quantity": "the reaction energy of the ligand's uptake, to the lowest adsorbed product found, in eV", "methods_and_checks": [{"for": ["1", "4"], "about": "Plane-wave PAW DFT on slabs in the DFT code, with no zero-point terms. A learned potential proposed the structures, r²SCAN+rVV10 converged them, and any other method is a single point on those. This sort of step hasn't been checked against measurements. In a related check of 14 measured bonds of H, O, Cl and I atoms to metals, r²SCAN+rVV10 overbound by a mean 12% (28% in the four with a halogen), where RPBE erred by 5%. The methods' agreement is therefore also counted without them."}, {"for": ["6"], "about": "Plane-wave PAW DFT on slabs in the DFT code, with no zero-point terms. A learned potential proposed the structures, r²SCAN+rVV10 converged them, and any other method is a single point on those. This sort of step hasn't been checked against measurements. In a related check of 14 measured bonds of H, O, Cl and I atoms to metals, r²SCAN+rVV10 overbound by a mean 12% (28% in the four with a halogen), where RPBE erred by 5%. RPBE has no dispersion term, so can put a state that dispersion binds, as it does a large adsorbed molecule, far too high. The methods' agreement is therefore also counted without it."}], "members": [{"member": "1", "note": "Its own record lists a doubt.", "r²SCAN+rVV10": 0.48}, {"member": "4", "note": "Its own record lists a doubt.", "r²SCAN+rVV10": 0.1, "rev-vdW-DF2": 0.03, "RPBE": 0.04}, {"member": "6", "note": "Its own record lists a doubt.", "r²SCAN+rVV10": 0.11, "rev-vdW-DF2": 0.11, "RPBE": 0.31}]}, {"quantity": "the desorption energy of the lowest adsorbed product found, in eV", "methods_and_checks": [{"for": ["1", "4"], "about": "Plane-wave PAW DFT on slabs in the DFT code, with no zero-point terms. A learned potential proposed the structures, r²SCAN+rVV10 converged them, and any other method is a single point on those. This sort of step hasn't been checked against measurements. In a related check of 14 measured bonds of H, O, Cl and I atoms to metals, r²SCAN+rVV10 overbound by a mean 12% (28% in the four with a halogen), where RPBE erred by 5%. The methods' agreement is therefore also counted without them."}, {"for": ["6"], "about": "Plane-wave PAW DFT on slabs in the DFT code, with no zero-point terms. A learned potential proposed the structures, r²SCAN+rVV10 converged them, and any other method is a single point on those. This sort of step hasn't been checked against measurements. In a related check of 14 measured bonds of H, O, Cl and I atoms to metals, r²SCAN+rVV10 overbound by a mean 12% (28% in the four with a halogen), where RPBE erred by 5%. RPBE has no dispersion term, so can put a state that dispersion binds, as it does a large adsorbed molecule, far too high. The methods' agreement is therefore also counted without it."}], "members": [{"member": "1", "note": "Its own record lists a doubt.", "r²SCAN+rVV10": 7.94, "rev-vdW-DF2": 7.64, "RPBE": 5.45}, {"member": "4", "note": "Its own record lists a doubt.", "r²SCAN+rVV10": 6.97, "rev-vdW-DF2": 6.74, "RPBE": 4.0}, {"member": "6", "note": "Its own record lists a doubt.", "r²SCAN+rVV10": 5.66, "rev-vdW-DF2": 5.51, "RPBE": 2.29}], "agreement": {"margin": 0.03, "all methods but RPBE": {"on_each_member's_sign": {"agree": 3, "disagree": 0}, "on_each_pair's_order": {"agree": 3, "disagree": 0}}, "all methods": {"on_each_member's_sign": {"agree": 3, "disagree": 0}, "on_each_pair's_order": {"agree": 3, "disagree": 0}}, "rev-vdW-DF2 against r²SCAN+rVV10": {"on_each_member's_sign": {"agree": 3, "disagree": 0}, "on_each_pair's_order": {"agree": 3, "disagree": 0}, "mean_difference": -0.227, "mean_absolute_difference_as_percent_of_the_mean_size": 3.3, "mean_absolute_difference_in_changes_between_members_as_percent_of_their_mean_size": 6.6}, "RPBE against r²SCAN+rVV10": {"on_each_member's_sign": {"agree": 3, "disagree": 0}, "on_each_pair's_order": {"agree": 3, "disagree": 0}, "mean_difference": -2.94, "mean_absolute_difference_as_percent_of_the_mean_size": 42.9, "mean_absolute_difference_in_changes_between_members_as_percent_of_their_mean_size": 38.6}}}, {"quantity": "the reaction energy, to the product in the gas, in eV", "methods_and_checks": [{"for": ["1", "4"], "about": "Plane-wave PAW DFT on slabs in the DFT code, with no zero-point terms. A learned potential proposed the structures, r²SCAN+rVV10 converged them, and any other method is a single point on those. This sort of step hasn't been checked against measurements. In a related check of 14 measured bonds of H, O, Cl and I atoms to metals, r²SCAN+rVV10 overbound by a mean 12% (28% in the four with a halogen), where RPBE erred by 5%. The methods' agreement is therefore also counted without them."}, {"for": ["6"], "about": "Plane-wave PAW DFT on slabs in the DFT code, with no zero-point terms. A learned potential proposed the structures, r²SCAN+rVV10 converged them, and any other method is a single point on those. This sort of step hasn't been checked against measurements. In a related check of 14 measured bonds of H, O, Cl and I atoms to metals, r²SCAN+rVV10 overbound by a mean 12% (28% in the four with a halogen), where RPBE erred by 5%. RPBE has no dispersion term, so can put a state that dispersion binds, as it does a large adsorbed molecule, far too high. The methods' agreement is therefore also counted without it."}], "members": [{"member": "1", "note": "Its own record lists a doubt.", "r²SCAN+rVV10": 8.42, "rev-vdW-DF2": 8.19, "RPBE": 6.01}, {"member": "4", "note": "Its own record lists a doubt.", "r²SCAN+rVV10": 7.07, "rev-vdW-DF2": 6.78, "RPBE": 4.03}, {"member": "6", "note": "Its own record lists a doubt.", "r²SCAN+rVV10": 5.77, "rev-vdW-DF2": 5.63, "RPBE": 2.6}], "agreement": {"margin": 0.03, "all methods but RPBE": {"on_each_member's_sign": {"agree": 3, "disagree": 0}, "on_each_pair's_order": {"agree": 3, "disagree": 0}}, "all methods": {"on_each_member's_sign": {"agree": 3, "disagree": 0}, "on_each_pair's_order": {"agree": 3, "disagree": 0}}, "rev-vdW-DF2 against r²SCAN+rVV10": {"on_each_member's_sign": {"agree": 3, "disagree": 0}, "on_each_pair's_order": {"agree": 3, "disagree": 0}, "mean_difference": -0.22, "mean_absolute_difference_as_percent_of_the_mean_size": 3.1, "mean_absolute_difference_in_changes_between_members_as_percent_of_their_mean_size": 5.7}, "RPBE against r²SCAN+rVV10": {"on_each_member's_sign": {"agree": 3, "disagree": 0}, "on_each_pair's_order": {"agree": 3, "disagree": 0}, "mean_difference": -2.87, "mean_absolute_difference_as_percent_of_the_mean_size": 40.5, "mean_absolute_difference_in_changes_between_members_as_percent_of_their_mean_size": 28.7}}}]}